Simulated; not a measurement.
{"material": "anatase TiO₂ with 6 Ge for Ti in 8 formula units, with its cations in a quasi-random order, stress-free", "wanted": "its permittivity, soft modes and gap, as a capacitor's dielectric", "series": ["anatase TiO₂ with 6 M for Ti in 8 formula units, with its cations in a quasi-random order, stress-free: M changes", "anatase TiO₂ with n times 1 Ge for Ti, with its cations in a quasi-random order, stress-free: the share changes"], "method": "Plane-wave PAW DFT in VASP 6.6.1 (a patched build, r10), at 0 K and without spin, in a neutral periodic cell, Ti₂Ge₆O₁₆. It has a cutoff of 600 eV, mostly the GW potentials, a correction for Pulay stress, and 8 k-points, moved a quarter of a step off Γ. Its cations' order is the one in that cell whose pair correlations are nearest to a random alloy's. The learned potential PET-MAD searched for distortions from 34 shaken starts, and PBEsol relaxed its lowest minimum. Each functional relaxed the atoms and the lattice itself, and went on downhill wherever a vibration at Γ was unstable, alone or with a strain, whose stiffness was taken from the learned potential. So only distortions with this cell's period were tried. Force constants are by central differences: along all 69 directions in PBEsol, and along the soft and polar ones (15 in r²SCAN+rVV10 and 14 in the LDA) in the others, with PBEsol's between the rest. Optical permittivities and Born charges are by perturbation theory, which VASP doesn't have for meta-GGAs. So each permittivity that is labelled r²SCAN+rVV10 has that functional's structure and forces, but PBEsol's optical part and Born charges on that structure. For fields of 1 MV/cm, the atoms are relaxed at fixed strain under the field's forces on their zero-field Born charges, with the symmetry that the field leaves. Gaps are on a finer mesh through Γ. A hybrid's is for the r²SCAN+rVV10 structure, as PBEsol's gap there plus the hybrid's change from it on a coarse mesh. The dielectric-dependent hybrid is PBE0 with its share of exact exchange set to 1 over PBEsol's mean optical permittivity there. In r²SCAN+rVV10 the force on an atom of Ge has a numerical ripple as it crosses the real-space grid. That was measured by sliding the whole crystal rigidly, at one k-point, and taken off the force constants, though some of it remains in the structure and in the values in a field. ", "definitions": "Permittivities are relative and at fixed strain, for one domain with classical ions at 0 K, and have no part from moving walls, hopping defects or carriers. a, b and c are the conventional axes of the ideal anatase structure, as this cell deforms them. Where it shears them, values along a, b and c are along the three perpendicular directions that lie nearest to them. A mean is a third of the trace. A numerical range is for every force constant being 0.1 eV/Å² stiffer or softer, and a permittivity is given as over a value where a direction that carries a dipole is too flat to resolve. The permittivity between two fields is the change in electric displacement over the change in field, each applied to the relaxed cell. An axis's soft mode is the lowest transverse vibration that gives at least a tenth of the ions' permittivity along it, or else the one that gives most. Where several give about a tenth, a slight change in the forces can change which that is. A negative frequency is an imaginary one. A polar distortion is one that allows a polarisation which the ions on their ideal sites wouldn't, and may be only a dopant's off-centring. Shifts are from the nearest ideal sites, less the anions' mean shift. Their polarisation has no part from the electrons, and includes that of the atoms that move around a dopant or vacancy, which isn't ferroelectricity. Space groups hold within 0.012 Å, and coordinations are Hoppe's effective ones. A cell's framework is the bonds of the cations on Ti's sites, up to 1.3 times each one's mean length. The cell counts as its phase while it keeps most of the ideal framework's bonds, gains few others, and keeps roughly its shape, so it may be tilted, distorted, or rebuilt around a dopant.", "known_errors": ["Against measurements, where the first method is judged by marks that were set beforehand. In these checks alone, a cell with any polar distortion counts as having a 1/ε of 0, since none of the measured crystals is ferroelectric.", "1/ε of rutile, anatase, SnO₂ and GeO₂ at room temperature, in r²SCAN+rVV10, PBEsol and the LDA: 7 values are off by a mean 27%, 31% and 21%, or with signs −23%, −31% and −19% (mark 20%). That misses.", "1/ε of rutile, titanates and BaZrO₃ under 50 K, in r²SCAN+rVV10, PBEsol and the LDA: 6 values are off by a mean 32%, 49% and 31%, or with signs −27%, −49% and −2.7% (mark 20%). That misses.", "1/ε between undoped oxides or their axes, in r²SCAN+rVV10, PBEsol and the LDA: 20 changes are off by 23%, 24% and 26% of their mean size (mark 50%); the sign is right in 20, 20 and 20 of 20 (mark 80%). That passes. Scored again afterwards, with each polar cell's own permittivity: 20 changes are off by 24%, 26% and 26% of their mean size; the sign is right in 20, 19 and 20 of 20.", "1/ε with doping or alloying, in rutile, perovskites and MgO, where Al in rutile has only a sign, in r²SCAN+rVV10, PBEsol and the LDA: 7 changes are off by 132%, 122% and 136% of their mean size (mark 50%); the sign is right in 8, 5 and 7 of 10 (mark 80%). That misses. Scored again afterwards, with each polar cell's own permittivity: 7 changes are off by 62%, 72% and 63% of their mean size; the sign is right in 8, 6 and 7 of 10.", "SrTiO₃'s permittivity between ±1 MV/cm at room temperature, from a fit that is probably extrapolated, and which of two directions in rutile a field lowers more, in r²SCAN+rVV10, PBEsol and the LDA: 1 value is off by 39%, 54% and 17%, or with signs 39%, 54% and 17% (mark 30%); the sign is right in 1, 1 and 1 of 1 (mark 100%). That misses.", "Undoped oxides' soft modes at room temperature, in r²SCAN+rVV10, PBEsol and the LDA: 11 values are off by a mean 17%, 27% and 15%, or with signs −14%, −27% and −9% (mark 15%). That misses.", "Undoped oxides' lattice constants at room temperature, in r²SCAN+rVV10, PBEsol and the LDA: 12 values are off by a mean 0.2%, 0.3% and 1.2%, or with signs −0.2%, −0.3% and −1.2% (mark 0.5%). That passes.", "Undoped oxides' optical permittivity, which for the first method is PBEsol's on its structure, in r²SCAN+rVV10, PBEsol and the LDA: 7 values are off by a mean 15%, 16% and 15%, or with signs 15%, 16% and 15% (mark 10%). That misses.", "Undoped oxides' gaps, mostly optical ones, in HSE06, the dielectric-dependent hybrid, r²SCAN+rVV10, PBEsol and the LDA: 18 values are off by a mean 8%, 6%, 29%, 42% and 40%, or with signs −2.6%, 3.0%, −29%, −42% and −40% (mark 10%); 11 changes are off by 38%, 20%, 38%, 48% and 43% of their mean size (mark 50%); the sign is right in 10, 11, 10, 9 and 10 of 11 (mark 80%). That passes.", "A ferroelectric cell's permittivity is that of one frozen domain. So a dopant or strain that makes it more polar can lower it here, and yet raise it at room temperature, by bringing the Curie point nearer. No such permittivity has a check against measurements.", "A finer k-mesh moved a soft mode's force constant by up to 0.1 eV/Å² in rutile, anatase and SrTiO₃, which is about 3% of a permittivity of 100, and 30% of one of 1,000. Equivalent axes can differ by as much. Four cases were repeated whole on finer meshes, which moved their gaps by under 1%.", "In the first 63 repeats in Quantum ESPRESSO, with other potentials, PBEsol's 1/ε differed by a median 3%. Soft crystals differed more: KTaO₃'s permittivity was about 330 here and 2,500 there, and BaO's 109 and 75.", "A doped cell is one arrangement, and not an average over them. So the arrangement, and the cell's shape, can decide the sign of a change, and of a trend with the share.", "The learned potential slightly favours polar forms. Of the first 135 cells that were searched again from another seed, two ended lower, by 1 and 4 meV per formula unit. "], "static_permittivity_along_a_b_c": {"r²SCAN+rVV10": [15.1, 16.5, 10.9], "PBEsol": [16.4, 17.8, 11.3], "LDA": [15.0, 16.1, 11.0]}, "mean_static_permittivity": {"r²SCAN+rVV10": 14.2, "PBEsol": 15.2, "LDA": 14.0}, "optical_permittivity_along_a_b_c": {"PBEsol on the r²SCAN+rVV10 structure": [4.59, 4.6, 4.64], "PBEsol": [4.62, 4.61, 4.67], "LDA": [4.54, 4.54, 4.6]}, "along b (the most polarisable axis in PBEsol)": {"static_permittivity's_numerical_range": {"r²SCAN+rVV10": [16.3, 16.6], "PBEsol": [17.7, 18.0], "LDA": [16.0, 16.3]}, "permittivity_between_fields_of_±1_MV_per_cm": {"r²SCAN+rVV10": 16.4, "PBEsol": 17.8, "LDA": 16.2}, "polarisation_gained_in_each_field_uC_per_cm2": {"r²SCAN+rVV10": [1.37, 1.37], "PBEsol": [1.49, 1.49], "LDA": [1.34, 1.34]}, "energy_stored_in_each_field_J_per_cm3": {"r²SCAN+rVV10": [0.68, 0.68], "PBEsol": [0.75, 0.75], "LDA": [0.67, 0.67]}}, "soft_mode_along_a_b_c_per_cm": {"r²SCAN+rVV10": [317, 316, 481], "PBEsol": [297, 296, 465], "LDA": [309, 308, 477]}, "its_share_of_the_ions'_permittivity": {"r²SCAN+rVV10": [0.59, 0.6, 0.83], "PBEsol": [0.61, 0.59, 0.86], "LDA": [0.59, 0.58, 0.8]}, "the_cell's_lowest_and_highest_optical_vibration_per_cm": {"PBEsol": [83, 814]}, "gap_eV": {"r²SCAN+rVV10": 3.27, "PBEsol": 2.84, "LDA": 2.85, "HSE06": 4.61, "dielectric-dependent hybrid": 5.03}, "dielectric-dependent_hybrid's_share_of_exact_exchange": 0.217, "space_group": {"r²SCAN+rVV10": "C2/m", "PBEsol": "C2/m", "LDA": "C2/m"}, "a_b_c_A": {"r²SCAN+rVV10": [3.712, 3.72, 9.213], "PBEsol": [3.72, 3.733, 9.288], "LDA": [3.686, 3.699, 9.225]}, "angles_deg": {"r²SCAN+rVV10": [90.1, 90.0, 90.0], "PBEsol": [90.1, 90.0, 90.0], "LDA": [90.1, 90.0, 90.0]}, "volume_per_formula_unit_A3": {"r²SCAN+rVV10": 31.8, "PBEsol": 32.25, "LDA": 31.44}, "mean_polar_shift_of_Ti_along_a_b_c_A": {"r²SCAN+rVV10": [0.0, 0.0, 0.0], "PBEsol": [0.0, 0.0, 0.0], "LDA": [0.0, 0.0, 0.0]}, "what_explains_them_in_r²SCAN+rVV10": {"by_element": {"Ti": {"mean_bond_A": 1.936, "shortest_bond_A": 1.914, "coordination": 6.0, "largest_shift_A": 0.02, "mean_PBEsol_born_charge_along_a_b_c_e": [5.11, 5.23, 4.71]}, "Ge": {"mean_bond_A": 1.89, "shortest_bond_A": 1.872, "coordination": 6.0, "largest_shift_A": 0.04, "mean_PBEsol_born_charge_along_a_b_c_e": [4.46, 4.46, 4.21]}, "O": {"largest_shift_A": 0.07, "mean_PBEsol_born_charge_along_a_b_c_e": [-2.31, -2.33, -2.17]}}, "framework's_bonds": {"ideal": 48, "lost": 0, "new": 0}, "valence_edge": {"over_the_mean_potential_at_the_oxygen_cores_eV": 122.56, "elements'_shares": {"O": 0.98}}, "conduction_edge": {"over_the_mean_potential_at_the_oxygen_cores_eV": 125.83, "elements'_shares": {"Ti": 0.74, "O": 0.16, "Ge": 0.11}}}, "changes": {"from": "anatase TiO₂, stress-free", "1000 over the mean static permittivity": {"r²SCAN+rVV10": 49.6, "PBEsol": 46.6, "LDA": 48.8, "methods_agree_on_the_sign": "yes"}, "the permittivity between fields of ±1 MV/cm along the most polarisable axis": {"r²SCAN+rVV10": -40.9, "PBEsol": -44.8, "LDA": -36.9, "methods_agree_on_the_sign": "yes"}, "the gap, in eV": {"r²SCAN+rVV10": 0.72, "PBEsol": 0.7, "LDA": 0.74, "HSE06": 0.92, "dielectric-dependent hybrid": 1.53, "methods_agree_on_the_sign": "yes"}}, "r²SCAN+rVV10_structure": {"cell_A": [[3.712, 3.72, -0.003], [3.712, -3.72, 0.003], [0.0, 0.007, -9.213]], "fractional_positions": {"Ti": "0.9976 0.5024 0.5017; 0.7524 0.7476 0.2483", "Ge": "0.4960 0.0040 0.5035; 0.2540 0.2460 0.2465; 0.0003 0.0011 0.9967; 0.2511 0.7503 0.7533; 0.7497 0.2489 0.7533; 0.4989 0.4997 0.9967", "O": "0.0046 0.4954 0.2889; 0.0032 0.4968 0.7135; 0.9993 0.9990 0.7935; 0.4980 0.0020 0.2959; 0.2524 0.2476 0.0397; 0.2520 0.2480 0.4541; 0.4976 0.0024 0.7103; 0.0038 0.0018 0.2009; 0.2518 0.7538 0.5491; 0.2490 0.7493 0.9565; 0.5010 0.5007 0.7935; 0.7462 0.2482 0.5491; 0.7468 0.7532 0.0365; 0.7454 0.7546 0.4611; 0.7507 0.2510 0.9565; 0.4982 0.4962 0.2009"}}, "run_times": ["a search with the learned potential PET-MAD (24 atoms): 66 s on 16 vCPUs (AMD EPYC).", "PBEsol relaxation in VASP, 2 runs (24 atoms): 129 to 239 s each on 16 vCPUs (AMD EPYC).", "PBEsol forces on displaced atoms in VASP, 2 runs (24 atoms): 730 to 1,238 s each on 16 vCPUs (AMD EPYC, Intel Xeon).", "r²SCAN+rVV10 relaxation in VASP (24 atoms): 780 s on 16 vCPUs (Intel Xeon).", "PBEsol permittivity and Born charges by perturbation theory in VASP, 2 runs (24 atoms): 1,193 to 2,270 s each on 16 vCPUs (AMD EPYC).", "r²SCAN+rVV10 forces on displaced atoms in VASP, 4 runs (24 atoms): 427 to 911 s each on 16 vCPUs (AMD EPYC).", "r²SCAN+rVV10 forces on a crystal that slides across the grid in VASP, 5 runs (24 atoms): 250 to 590 s each on 16 vCPUs (AMD EPYC, Intel Xeon).", "r²SCAN+rVV10 relaxation under constant forces in VASP (24 atoms): 701 s on 16 vCPUs (AMD EPYC).", "r²SCAN+rVV10 levels on a fine mesh in VASP (24 atoms): 469 s on 16 vCPUs (AMD EPYC).", "PBEsol relaxation under constant forces in VASP (24 atoms): 94 s on 16 vCPUs (Intel Xeon).", "PBEsol levels on a fine mesh in VASP, 2 runs (24 atoms): 176 to 240 s each on 16 vCPUs (AMD EPYC).", "LDA relaxation in VASP (24 atoms): 281 s on 16 vCPUs (AMD EPYC).", "LDA forces on displaced atoms in VASP, 2 runs (24 atoms): 132 to 602 s each on 16 vCPUs (AMD EPYC).", "LDA permittivity and Born charges by perturbation theory in VASP (24 atoms): 791 s on 16 vCPUs (AMD EPYC).", "LDA relaxation under constant forces in VASP (24 atoms): 67 s on 16 vCPUs (Intel Xeon).", "LDA levels on a fine mesh in VASP (24 atoms): 242 s on 16 vCPUs (AMD EPYC).", "HSE06 single point in VASP (24 atoms): 674 s on 32 vCPUs (Intel Xeon).", "dielectric-dependent hybrid single point in VASP (24 atoms): 613 s on 32 vCPUs (AMD EPYC)."]}